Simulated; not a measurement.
{"formula": "Sc2Fe3Co", "space_group": "R-3m", "property": "relaxed structure and formation energy", "method": {"name": "r²SCAN", "program": "dft", "known_error": "On magnetic metals in our tests, it missed measured formation enthalpies by 0.08 eV per atom and volumes by 2% on average. Its competing phases and elements may have used one too. Put on one zero, their energies agreed within 0.13 meV per atom in nine of ten, but about one magnetic run in fifty ended in another state."}, "notes": ["A learned potential took the relaxation's first steps, and DFT finished it. No distortion of lower symmetry was looked for, except any that an order of spins or orbitals brings, so the crystal may be unstable against one.", "The hull is built from a list of measured and predicted phases of these elements, in the same method. Most of those were relaxed by a learned potential and then loosely by DFT, which in a few left the potential's cell as it was.", "In our tests the cohesive energies of 22 transition metals missed by 0.4 eV per atom on average, and a compound carries its elements' errors in proportion.", "The states at the Fermi level are averaged over about 0.1 eV.", "Our list of phases has no other structure of this formula, so none was compared.", "r²SCAN puts the magnetic metals Cr, Fe and Co too low in energy beside many of their compounds, so one that has been made can seem unstable, most of all where that element is among its competing phases. In our tests, the formation energies of CoSb, Co₂P, Zr₂Co, HfCo₂, FeGe, FeSi and Cr₃Si lay about 0.1 to 0.2 eV per atom above measured ones, but those of Pt's alloys with Cr or Fe (CrPt₃, FePt, FePt₃ and Fe₃Pt) lay about as far below.", "r²SCAN can give a metal moments that are too large, or that the real one lacks, and can choose the wrong order."], "values": {"formation_energy_eV_per_atom": -0.25, "energy_above_hull_meV_per_atom": 0, "cohesive_energy_eV_per_atom": 4.71, "band_gap_eV": 0.0, "states_at_fermi_level_per_eV_per_atom": 0.32, "unenhanced_sommerfeld_coefficient_mJ_per_K2_per_mol_of_atoms": 0.74, "density_g_per_cm3": 6.05, "volume_Å3_per_atom": 14.48, "magnetic_order": "ferrimagnetic", "kind_of_order_is_decided_in_this_method": true, "net_moment_μB_per_formula_unit": 6.79, "dimensions_of_bonding": 3, "is_polar": false, "nearest_neighbours_Å": {"Fe–Co": 2.47, "Sc–Fe": 2.89}, "neighbours": {"Sc": "9 Fe (3 at 2.89 and 6 at 2.92 Å), 3 Co at 2.93 Å and 4 Sc (1 at 3.02 and 3 at 3.05 Å)", "Fe": "2 Co at 2.47 Å, 4 Fe at 2.50 Å and 6 Sc (2 at 2.89 and 4 at 2.92 Å) [icosahedron]", "Co": "6 Fe at 2.47 Å and 6 Sc at 2.93 Å [icosahedron]"}, "lowest_mixture_of_other_formulas": [{"formula": "Sc4Fe5Co3", "space_group": "P2", "share_of_atoms": 0.667, "formation_energy_eV_per_atom": -0.265, "structure_is_from": "our own calculations"}, {"formula": "ScFe2", "space_group": "Fd-3m", "share_of_atoms": 0.333, "formation_energy_eV_per_atom": -0.164, "structure_is_from": "the Materials Project"}], "energy_above_that_mixture_meV_per_atom": -19}, "structure": {"cell": {"a": 4.996, "c": 12.058}, "sites": [["Sc", "6c", 0, 0, 0.3748], ["Fe", "9d", 0.5, 0, 0.5], ["Co", "3a", 0, 0, 0]], "relaxed_in": "r²SCAN", "before_relaxation": {"source": "a calculated one from the Alexandria database", "space_group": "R-3m", "cell": {"a": 4.945, "c": 12.071}, "sites": [["Sc", "6c", 0, 0, 0.3749], ["Fe", "9d", 0.5, 0, 0.5], ["Co", "3a", 0, 0, 0]]}}, "notes_on_the_results": {"notes": ["The formation energy is relative to hcp Sc (ferromagnetic in r²SCAN, unlike the real metal; the moments lower it by about 40 meV per atom), ferromagnetic bcc Fe and ferromagnetic fcc Co (lower in r²SCAN than its usual form).", "The relaxed crystal is itself among the listed phases, one from Alexandria."]}, "run_times": {"relaxation_and_ground_state": ["The learned potential PET-OMat, first guess at the structure, which DFT may not use (6 atoms): 11 s on 4 vCPUs (AMD EPYC).", "r²SCAN single point, 4 runs (6 atoms, spin-polarised): from 11 s (5×5×5 k-mesh) to 78 s (8×8×8 k-mesh, light settings) on 4 vCPUs (AMD EPYC), summing to 2.5 min.", "r²SCAN single point, 2 runs (12 atoms, 256 k-points, spin-polarised, light settings): 43 to 49 s each on 16 vCPUs (AMD EPYC).", "r²SCAN relaxation, 3 runs (spin-polarised): from 10 s (6 atoms, 448 k-points, 5 steps) to 66 s (12 atoms, 256 k-points, 6 steps) on 16 vCPUs (AMD EPYC), summing to 94 s.", "r²SCAN single point, 5 runs: from 7 s (6 atoms, 8×8×8 k-mesh, light settings) to 40 s (12 atoms, 256 k-points, spin-polarised, light settings) on 4 vCPUs (AMD EPYC), summing to 1.7 min.", "r²SCAN single point, 4 runs (12 atoms, spin-polarised): from 16 s (256 k-points, light settings) to 37 s (500 k-points) on 16 vCPUs (AMD EPYC), summing to 98 s.", "r²SCAN single point with band energies (6 atoms, 1,024 k-points, bands at 247 k-points, spin-polarised): 14 s on 16 vCPUs (AMD EPYC).", "Together these used 97 vCPU-minutes."]}}